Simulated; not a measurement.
{"formula": "GaGeO3", "space_group": "P-31m", "property": "self-trapping of a carrier as a small polaron", "of": {"carrier": "electron"}, "method": {"name": "r²SCAN supercell at one k-point, searched from several distortions in PBEsol, with the carrier's self-interaction avoided by taking its energy from an orbital of the distorted, neutral cell and its forces from a run with a twentieth of it", "program": "VASP 6.6.1, with our DFT code for the permittivities", "known_error": "In 34 cases in oxides and halides, of which only three were free holes, it agreed with measurement on whether a carrier traps itself."}, "notes": ["A starting distortion around a single atom was calculated for Ge and Ga, and for no other element.", "The remaining notes are on the crystal's structure and ground state.", "The gap in r²SCAN is typically 20 to 30% too narrow, by our tests."], "values": {"trapping_energy_eV": 0.0}, "structure": {"cell": {"a": 4.956, "c": 5.845}, "sites": [["Ga", "2c", "1/3", "2/3", 0], ["Ge", "2e", 0, 0, 0.2933], ["O", "6k", 0.3378, 0, 0.1868]], "relaxed_in": "r²SCAN", "starting_structure": "a calculated one from the Alexandria database"}, "ground_state": {"method": "r²SCAN", "program": "our DFT code", "energy_above_hull_meV_per_atom": 44, "magnetic_order": "none"}, "notes_on_the_results": {"notes": ["The supercell has 80 atoms, and its images lie 9.9 Å apart. In that cell, at one mean-value k-point, away from Γ, VASP relaxed five starting distortions with PBEsol, in which none bound the electron, and then the likeliest of them with r²SCAN. In r²SCAN, at that k-point, the undistorted cell's lowest empty orbital is 41% on Ge, 39% on O and 20% on Ga, counting only what lies within spheres about the atoms, which would miss much of it if it is s-like.", "No self-trapped electron was found. From the likeliest starting structure it spread too far to count as localised in both functionals, even when the forces that it exerts on the atoms were artificially increased. So the trapping energy is given as 0. A large polaron, wider than the cell, isn't ruled out."]}, "run_times": {"this_property": ["Our DFT code, r²SCAN single point (10 atoms, 81 k-points): 6 s on 4 vCPUs (Intel Xeon Platinum 8259CL).", "Our DFT code, r²SCAN DFPT Γ-point phonons, permittivity and Born charges with their ground state (10 atoms, 81 k-points, further k-points of its own for the field's response): 43 s on 4 vCPUs (AMD EPYC 9R45).", "pydefect, finite-size charge corrections: 3 s on 4 vCPUs (AMD EPYC)."]}}